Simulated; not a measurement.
{"formula": "Tl2Au2UTe4", "space_group": "C2/m", "property": "orbital make-up of the electronic states", "method": {"name": "r²SCAN+rVV10, with Löwdin's projections of the states", "program": "our DFT code", "known_error": "In our tests on 61 crystals, our DFT code and VASP agreed within 0.05 eV on a centre and 1 point on a share nine times in ten, but another choice of orbitals often changes a share by 10 to 60% of itself, and typically moves a centre by 0.1 eV, or by 0.3 for an early metal's d and 0.7 for a metal's p."}, "notes": ["Our DFT code projects the states on free atoms' orbitals, made orthogonal by Löwdin's method, and our own script averages over energy, so counts and shares are approximate.", "A shell's centre is the mean energy of the middle 80% of its filled states, over all its element's atoms, and its marks are the means around their 10% and 90% points. Its count includes its share of the bonds, so a formally empty shell has one too.", "In reality the 5f states of U are much changed by spin–orbit coupling and by correlation, which are left out, so their figures are only a rough guide.", "The shares of the highest filled and the lowest empty state are means over any states that are degenerate with them. Those within 0.3 eV can differ, since a flatter band nearby can outweigh that state.", "The rest of the states lies in shells that aren't named, such as most elements' outer s, or in no orbital, as between the atoms. Most metals' empty p shells aren't projected on, so their neighbours' counts and shares take in part of that weight.", "The d shell of U is wide enough to take in part of the neighbours' states, so its weight in the filled states can be too high.", "These states are calculated without spin–orbit coupling, which would split Au 5d, Te 5p and Tl 6p.", "The remaining notes are on the crystal's structure and ground state.", "A partly filled 5f shell has several states in r²SCAN, and a calculation can end in one that is up to 0.1 eV per atom above the lowest, with another gap and another ranking of the magnetic orders.", "The ground state's moments on uranium are the spins alone, without the orbital moments that spin–orbit coupling brings. The real moments on uranium, and their order, may be quite different, or they may vanish.", "Without spin–orbit coupling, a narrow gap in r²SCAN+rVV10 of a compound of Sb, Te, Hg or Tl can be too wide as well as too narrow.", "r²SCAN+rVV10 can choose the wrong magnetic order, or give one to a crystal that really has none."], "caution": "The crystal's structure or ground state is in some doubt; see the notes after the results.", "values": {"filled_shells": {"Tl 6s": {"electrons_per_atom": 1.9, "centre_eV": -5.35, "lower_mark_eV": -6.7, "upper_mark_eV": -1.9}, "Tl 6p": {"electrons_per_atom": 1.1, "centre_eV": null, "lower_mark_eV": null, "upper_mark_eV": -1.3}, "Au 5d": {"electrons_per_atom": 9.7, "centre_eV": -4.27, "lower_mark_eV": -5.4, "upper_mark_eV": -2.2}, "U 6d": {"electrons_per_atom": 2.5, "centre_eV": null, "lower_mark_eV": null, "upper_mark_eV": -1.3}, "U 5f": {"electrons_per_atom": 3.0, "centre_eV": -0.75, "lower_mark_eV": -2.0, "upper_mark_eV": -0.3}, "Te 5s": {"electrons_per_atom": 1.7, "centre_eV": -11.37, "lower_mark_eV": -12.1, "upper_mark_eV": -7.6}, "Te 5p": {"electrons_per_atom": 4.3, "centre_eV": -2.79, "lower_mark_eV": -5.6, "upper_mark_eV": -0.9}}, "shares_within_0.3_eV_of_the_valence_band_top_percent": {"Te 5p": 46, "U 5f": 32, "Au 5d": 13, "U 6d": 4, "Tl 6p": 3, "Tl 6s": 1, "the rest": 1}, "shares_within_0.3_eV_of_the_conduction_band_bottom_percent": {"U 5f": 67, "Te 5p": 18, "Tl 6p": 6, "Au 5d": 3, "U 6d": 1, "Te 5s": 1, "the rest": 3}, "shares_of_the_highest_filled_state_percent": {"U 5f": 51, "Te 5p": 37, "Au 5d": 9, "Tl 6p": 2, "U 6d": 1, "the rest": 1}, "shares_of_the_lowest_empty_state_percent": {"U 5f": 74, "Te 5p": 12, "Tl 6p": 9, "Au 5d": 2, "Te 5s": 1, "the rest": 2}}, "structure": {"cell": {"a": 15.63, "b": 4.353, "c": 8.515, "beta": 110.16}, "sites": [["Tl", "4i", 0.1322, 0, 0.5822], ["Au", "4i", 0.3189, 0, 0.0062], ["U", "2a", 0, 0, 0], ["Te", "4i", 0.202, 0, 0.2136], ["Te", "4i", 0.4873, 0, 0.2507]], "relaxed_in": "r²SCAN+rVV10", "starting_structure": "a calculated one from the Alexandria database"}, "ground_state": {"method": "r²SCAN+rVV10", "program": "our DFT code", "energy_above_hull_meV_per_atom": 12, "magnetic_order": "antiferromagnetic"}, "notes_on_the_results": {"notes": ["Part of Tl 6p lies far down, among the s bands, which pull its lower mark down to −11.5 eV, and can pull its centre too, which comes out at −4.43 eV, so neither is given as a value.", "Part of U 6d lies far down, among the s bands, which pull its lower mark down to −10.6 eV, and can pull its centre too, which comes out at −3.68 eV, so neither is given as a value.", "Energies are from the valence-band top, and states are counted down to −12 eV, or −17 for Tl 6s, Tl 6p, U 6d, Te 5s and Te 5p. A shell may have gaps between its marks, so its centre is a mean and needn't be a level. Weight in a distant band can pull a mark far out, and the centre too.", "The remaining notes are on the crystal's structure and ground state.", "Relaxing the crystal in its magnetic order failed or led to another order, so its structure is not its own minimum.", "The ground state's band edges weren't searched for again with spin–orbit coupling, so its gap with that may be too wide."]}, "run_times": {"this_property": ["Our DFT code, r²SCAN+rVV10 single point with density of states (18 atoms, 84 k-points, 364-point k-mesh for the density of states, spin-polarised): 16 min on 16 vCPUs (Intel Xeon).", "Our DFT code, r²SCAN+rVV10 single point with density of states (18 atoms, 150 k-points, 364-point k-mesh for the density of states, spin-polarised): 18 min on 32 vCPUs (Intel Xeon).", "Our DFT code, r²SCAN+rVV10 single point with density of states, with its SCF unconverged (18 atoms, 150 k-points, 364-point k-mesh for the density of states, spin-polarised): 18 min on 16 vCPUs (Intel Xeon).", "Together these used 19 vCPU-hours."]}}